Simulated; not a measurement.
{"material": "amorphous Al₂Hf₂O₇ on monolayer WSe₂", "family": "amorphous insulators on monolayer channels", "design": {"channel": "WSe2", "host": "Hf", "guest": "Al", "share": 0.5, "nitrogen": 0}, "what": "one cell of amorphous Al₂Hf₂O₇", "formula": "Al20Hf20O70", "method": "Quenched from the melt with the learned potential PET-MAD, which also gave the vibrations, and relaxed with its cell in r²SCAN (our DFT code). The gap with vibrations is from one snapshot, so its difference from the gap at rest is noisy. A gap is at Γ. It passes over one filled level for every 20 anions, and up to as many empty ones that are spread over fewer than ten atoms. The optical permittivity is from r²SCAN in VASP.", "check_against_measurements": {"summary": "This method failed its check, against 20 barriers for holes by photoemission on MoS₂ and WS₂ of one or more layers. A change of insulator was 1.31 eV off (root mean square), where 0.5 was allowed and predicting no change gives 1.28. The values were 1.0 eV off, and the worst, one each of TiO₂ and ZnO, 2.5 eV. Three changes of channel on silica were 0.95 eV off, against 0.57. Six conduction edges by internal photoemission were from 0.4 eV too low to 1.4 eV too high. These figures are from before hydrogen was tethered to the anions in the melt. The channel's gap, which the barrier for electrons subtracts, is unchecked, as are the density, the permittivity and the bonds.", "properties": {}}, "caveats": ["By our own rule, a cell is partly crystallised if its cations' strongest Bragg peak is over half a perfect crystal's. Glassy ones have 0.15 to 0.4 of it, and some lie between.", "The hybrid's gaps of these glasses can miss those of real films by about 2 eV either way. Silica's is 9.9 eV against a measured 8.9 (Afanas'ev and Stesmans, 2000)."], "quench_ps": 13.8, "partly_crystallised": false, "density_g_cm3": 6.605, "optical_permittivity_zz": 3.562, "gap_ev": {"r2scan": 4.712, "hse06": 5.762, "dielectric_dependent_pbe0": 6.805, "dielectric_dependent_pbe0_with_vibrations": 6.727}, "cations": {"Al": {"anions_around": 4.6, "median_bond_angstrom": 1.808}, "Hf": {"anions_around": 6.6, "median_bond_angstrom": 2.128}}, "largest_force_left_ev_angstrom": 0.027, "structure_from_learned_potential": {"lattice_angstrom": [[10.969, 0.0, 0.0], [0.0, 10.969, 0.0], [0.0, 0.0, 10.969]], "sites_fractional": [["O", 0.7333, 0.0689, 0.5958], ["O", 0.1967, 0.3906, 0.5133], ["O", 0.6521, 0.5876, 0.9944], ["O", 0.3392, 0.4156, 0.8279], ["O", 0.7647, 0.4829, 0.4072], ["Al", 0.8196, 0.0378, 0.1985], ["O", 0.9248, 0.3694, 0.2627], ["O", 0.1515, 0.3417, 0.2653], ["O", 0.6757, 0.3422, 0.1348], ["Hf", 0.7596, 0.6913, 0.4604], ["O", 0.778, 0.2688, 0.4911], ["Al", 0.0032, 0.8765, 0.5022], ["O", 0.9471, 0.9695, 0.6215], ["O", 0.0989, 0.3746, 0.765], ["Al", 0.164, 0.6685, 0.1069], ["O", 0.5368, 0.0443, 0.3837], ["Al", 0.573, 0.4523, 0.0598], ["Hf", 0.0218, 0.2868, 0.1284], ["Al", 0.4526, 0.0719, 0.9956], ["Hf", 0.3657, 0.3648, 0.4787], ["Al", 0.0525, 0.5765, 0.55], ["O", 0.4783, 0.087, 0.1586], ["O", 0.2531, 0.5694, 0.0053], ["Al", 0.0926, 0.2955, 0.6023], ["O", 0.6015, 0.36, 0.9145], ["O", 0.0302, 0.2406, 0.4404], ["O", 0.8345, 0.9655, 0.8917], ["O", 0.9274, 0.3914, 0.9888], ["O", 0.8566, 0.4587, 0.7594], ["O", 0.9713, 0.2012, 0.6629], ["O", 0.0308, 0.0089, 0.414], ["Al", 0.6453, 0.6961, 0.8633], ["O", 0.1642, 0.0802, 0.7969], ["O", 0.3743, 0.4604, 0.3225], ["O", 0.5406, 0.5664, 0.1803], ["O", 0.3862, 0.1787, 0.8895], ["Hf", 0.8917, 0.1153, 0.5039], ["Hf", 0.98, 0.0526, 0.7855], ["Hf", 0.266, 0.4503, 0.165], ["O", 0.5039, 0.8007, 0.2331], ["Hf", 0.9407, 0.8252, 0.9468], ["O", 0.1289, 0.7817, 0.5043], ["O", 0.4316, 0.2592, 0.629], ["O", 0.4497, 0.4924, 0.5895], ["O", 0.6925, 0.9421, 0.1859], ["Hf", 0.7285, 0.2319, 0.9776], ["O", 0.3372, 0.2137, 0.3616], ["Al", 0.9505, 0.3458, 0.8255], ["Hf", 0.2809, 0.7536, 0.6216], ["O", 0.9792, 0.4277, 0.5455], ["O", 0.6821, 0.8347, 0.5221], ["O", 0.623, 0.8523, 0.7717], ["O", 0.8672, 0.2088, 0.8593], ["Hf", 0.7499, 0.3253, 0.3115], ["Al", 0.3257, 0.312, 0.9515], ["O", 0.6139, 0.0821, 0.9453], ["Hf", 0.6011, 0.1724, 0.549], ["Hf", 0.5126, 0.4099, 0.7539], ["Al", 0.5441, 0.6248, 0.6025], ["O", 0.2816, 0.9239, 0.6876], ["O", 0.0743, 0.5308, 0.1312], ["O", 0.0683, 0.1268, 0.1989], ["Hf", 0.109, 0.9492, 0.1533], ["Hf", 0.3242, 0.1066, 0.6957], ["O", 0.0183, 0.601, 0.8774], ["Hf", 0.211, 0.8991, 0.869], ["O", 0.0365, 0.8542, 0.7985], ["O", 0.8479, 0.1682, 0.102], ["O", 0.5669, 0.2789, 0.3794], ["Hf", 0.79, 0.4264, 0.5846], ["Al", 0.8961, 0.6163, 0.7589], ["O", 0.6364, 0.8161, 0.9851], ["O", 0.3551, 0.9511, 0.9662], ["Al", 0.1731, 0.6963, 0.362], ["O", 0.1343, 0.7995, 0.0218], ["O", 0.8071, 0.1271, 0.3301], ["O", 0.0586, 0.9973, 0.9768], ["Al", 0.6764, 0.9406, 0.8917], ["Al", 0.5741, 0.891, 0.625], ["Hf", 0.1997, 0.5445, 0.8279], ["Al", 0.0461, 0.3992, 0.3825], ["Al", 0.9581, 0.5477, 0.0238], ["Al", 0.475, 0.168, 0.3012], ["O", 0.2376, 0.9859, 0.2733], ["O", 0.7678, 0.6954, 0.267], ["O", 0.4152, 0.3793, 0.0725], ["O", 0.925, 0.6565, 0.6057], ["Al", 0.9155, 0.7641, 0.2403], ["O", 0.9003, 0.6895, 0.0799], ["O", 0.1873, 0.3177, 0.0339], ["Hf", 0.6459, 0.7159, 0.1362], ["O", 0.0783, 0.5661, 0.391], ["O", 0.1758, 0.5938, 0.6492], ["O", 0.3154, 0.6904, 0.4431], ["O", 0.573, 0.6395, 0.4374], ["Al", 0.5499, 0.9552, 0.2508], ["O", 0.5494, 0.5922, 0.7752], ["O", 0.907, 0.7959, 0.4028], ["O", 0.2681, 0.6393, 0.2254], ["O", 0.0848, 0.7678, 0.2404], ["Hf", 0.442, 0.6399, 0.3198], ["O", 0.7044, 0.5884, 0.6139], ["O", 0.9224, 0.9134, 0.1635], ["Hf", 0.1683, 0.1307, 0.3669], ["O", 0.4944, 0.0348, 0.6349], ["O", 0.8103, 0.7147, 0.8458], ["O", 0.4641, 0.7661, 0.6162], ["O", 0.2104, 0.1616, 0.5676], ["O", 0.2649, 0.7226, 0.8098], ["O", 0.6495, 0.325, 0.6636]]}, "structure_after_r2scan": {"lattice_angstrom": [[11.028, -0.265, -0.109], [-0.265, 10.789, -0.17], [-0.109, -0.17, 11.059]], "sites_fractional": [["O", 0.7181, 0.0608, 0.5912], ["O", 0.1981, 0.3841, 0.5017], ["O", 0.6493, 0.592, 0.9991], ["O", 0.3399, 0.416, 0.8299], ["O", 0.7689, 0.4838, 0.4025], ["Al", 0.8204, 0.0339, 0.1944], ["O", 0.9274, 0.3631, 0.2699], ["O", 0.151, 0.3403, 0.2645], ["O", 0.6736, 0.3508, 0.1389], ["Hf", 0.7515, 0.6871, 0.4508], ["O", 0.7764, 0.2655, 0.4916], ["Al", 0.0025, 0.87, 0.5077], ["O", 0.9395, 0.964, 0.623], ["O", 0.1042, 0.3724, 0.7597], ["Al", 0.1615, 0.6644, 0.1068], ["O", 0.5342, 0.054, 0.3805], ["Al", 0.5689, 0.4552, 0.0623], ["Hf", 0.0174, 0.2859, 0.1291], ["Al", 0.464, 0.0813, 0.9905], ["Hf", 0.3685, 0.3726, 0.4754], ["Al", 0.056, 0.5898, 0.5497], ["O", 0.4835, 0.0958, 0.1563], ["O", 0.253, 0.5686, 0.0076], ["Al", 0.0959, 0.2951, 0.5977], ["O", 0.6017, 0.3628, 0.915], ["O", 0.024, 0.2355, 0.4431], ["O", 0.8433, 0.9613, 0.9039], ["O", 0.8978, 0.3855, 0.004], ["O", 0.8607, 0.4471, 0.7575], ["O", 0.9672, 0.2038, 0.6638], ["O", 0.0267, 0.0022, 0.4197], ["Al", 0.6538, 0.6948, 0.8661], ["O", 0.1649, 0.0798, 0.7984], ["O", 0.371, 0.465, 0.3218], ["O", 0.5237, 0.576, 0.1734], ["O", 0.3914, 0.1813, 0.8822], ["Hf", 0.8835, 0.107, 0.5027], ["Hf", 0.9825, 0.043, 0.7906], ["Hf", 0.2663, 0.4485, 0.1623], ["O", 0.4947, 0.8098, 0.2327], ["Hf", 0.9437, 0.8206, 0.9542], ["O", 0.1231, 0.7712, 0.515], ["O", 0.4296, 0.2618, 0.6232], ["O", 0.4422, 0.4993, 0.5978], ["O", 0.6865, 0.9397, 0.1809], ["Hf", 0.7431, 0.2566, 0.9804], ["O", 0.3362, 0.2132, 0.3637], ["Al", 0.9524, 0.3219, 0.7882], ["Hf", 0.2919, 0.7529, 0.625], ["O", 0.9843, 0.4292, 0.5455], ["O", 0.6826, 0.8348, 0.51], ["O", 0.6456, 0.8619, 0.7641], ["O", 0.879, 0.1986, 0.8641], ["Hf", 0.7527, 0.3205, 0.3098], ["Al", 0.3196, 0.3083, 0.9476], ["O", 0.6226, 0.0909, 0.9445], ["Hf", 0.5945, 0.1768, 0.5453], ["Hf", 0.5122, 0.4089, 0.7551], ["Al", 0.5472, 0.63, 0.6057], ["O", 0.2794, 0.9235, 0.691], ["O", 0.0729, 0.5175, 0.1253], ["O", 0.0581, 0.1247, 0.2054], ["Hf", 0.1077, 0.95, 0.1578], ["Hf", 0.3242, 0.1081, 0.695], ["O", 0.0223, 0.5917, 0.8827], ["Hf", 0.2139, 0.8992, 0.8734], ["O", 0.0343, 0.8487, 0.8036], ["O", 0.8412, 0.1695, 0.1068], ["O", 0.5653, 0.2899, 0.3808], ["Hf", 0.7933, 0.4333, 0.5798], ["Al", 0.9054, 0.6094, 0.7651], ["O", 0.6358, 0.8197, 0.9773], ["O", 0.3615, 0.9563, 0.9657], ["Al", 0.1719, 0.6997, 0.3618], ["O", 0.1369, 0.7977, 0.0251], ["O", 0.8058, 0.1174, 0.3308], ["O", 0.0677, 0.9975, 0.9821], ["Al", 0.684, 0.9487, 0.8934], ["Al", 0.5968, 0.9088, 0.6218], ["Hf", 0.2031, 0.5435, 0.8289], ["Al", 0.0517, 0.3972, 0.3866], ["Al", 0.953, 0.5388, 0.0232], ["Al", 0.4706, 0.1758, 0.2994], ["O", 0.2348, 0.9909, 0.2793], ["O", 0.7578, 0.6985, 0.2578], ["O", 0.4122, 0.3747, 0.0713], ["O", 0.9258, 0.6484, 0.6144], ["Al", 0.9136, 0.7567, 0.2389], ["O", 0.907, 0.6816, 0.0829], ["O", 0.1828, 0.309, 0.0303], ["Hf", 0.6338, 0.7294, 0.1332], ["O", 0.0816, 0.5647, 0.3923], ["O", 0.1827, 0.5894, 0.6489], ["O", 0.3158, 0.7113, 0.4399], ["O", 0.5648, 0.631, 0.4372], ["Al", 0.5485, 0.9656, 0.2468], ["O", 0.5569, 0.5939, 0.7745], ["O", 0.9106, 0.7797, 0.4025], ["O", 0.2623, 0.6393, 0.2277], ["O", 0.0832, 0.7665, 0.2417], ["Hf", 0.4374, 0.6506, 0.3191], ["O", 0.7035, 0.5903, 0.6077], ["O", 0.9191, 0.9076, 0.1629], ["Hf", 0.1635, 0.1339, 0.3726], ["O", 0.4918, 0.0382, 0.6336], ["O", 0.8163, 0.7031, 0.8515], ["O", 0.4733, 0.7724, 0.6207], ["O", 0.2041, 0.159, 0.5709], ["O", 0.2696, 0.725, 0.8138], ["O", 0.6477, 0.3339, 0.6584]]}, "run_times": ["r²SCAN and HSE06 on the channel in our DFT code, 2 runs (3 to 12 atoms): 24 to 45 s each on 16 vCPUs (AMD EPYC, Intel Xeon).", "melt, quench and vibrations of the glass with PET-MAD, 6 runs (110 atoms): 1,183 to 3,055 s each on 4 vCPUs (AMD EPYC, Intel Xeon).", "r²SCAN relaxation of the glass in our DFT code, 6 runs (110 atoms): 103 to 421 s each on 16 vCPUs (AMD EPYC, Intel Xeon).", "levels of the glass in our DFT code, once with HSE06 and twice with dielectric-dependent PBE0, 6 runs (110 atoms): 289 to 497 s each on 16 vCPUs (AMD EPYC).", "melt and quench of the film with PET-MAD, 16 runs (144 atoms): 2,312 to 3,103 s each on 4 vCPUs (AMD EPYC).", "relaxation of the sheet on the film with PET-MAD and D3, 16 runs (180 atoms): 333 to 708 s each on 4 vCPUs (AMD EPYC, Intel Xeon).", "r²SCAN+rVV10 relaxation of the stack in our DFT code, 16 runs (180 atoms): 97 to 566 s each on 16 vCPUs (AMD EPYC, Intel Xeon)."]}